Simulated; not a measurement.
{"formula": "Eu3SiO6", "space_group": "Cmc2_1", "property": "plasma frequency and Fermi velocity", "method": {"name": "r²SCAN", "program": "The DFT code and BoltzTraP2 26.3.1", "known_error": "In our tests on 28 metals, its plasma frequencies missed the measured ones by 13% in the median and were mostly too high, most of all in the magnets Fe and FeSn, at 1.7 and 2.6 times the measured."}, "notes": ["BoltzTraP2 interpolated the bands from 869 irreducible k-points. The sums over the Fermi surface are at 300 K, without spin–orbit coupling. The plasma frequency is Drude's, unscreened. All electrons are taken to have one mean free path λ, which isn't calculated. Correlations that make electrons heavier are left out.", "r²SCAN puts europium's filled 4f states too high, so the real crystal may be a semiconductor, with no Fermi surface.", "These are the figures of the magnetic order that is given, and can change much with that order.", "The remaining notes are on the crystal's structure and ground state.", "r²SCAN can make the volume of a compound of divalent Eu 5% too small. It also binds trivalent Eu too weakly, by about 0.6 eV for each Eu atom beyond its usual error, in our test against measurement.", "r²SCAN can choose the wrong magnetic order in a metal."], "caution": "Some of these results are doubtful; see the notes after them.", "values": {"plasma_frequency_eV": 0.3, "rms_fermi_velocity_1e5_m_per_s": 0.2, "resistivity_times_mean_free_path_1e-16_ohm_m2": 127, "lowest_plasma_frequency_eV": 0.14, "highest_plasma_frequency_eV": 0.4, "resistivity_times_mean_free_path_along_best_axis_1e-16_ohm_m2": 85.8, "resistivity_times_mean_free_path_along_worst_axis_1e-16_ohm_m2": 375, "spin_polarisation_of_current_percent": 100}, "structure": {"cell": {"a": 9.103, "b": 11.458, "c": 5.483}, "sites": [["Eu", "4a", 0, 0.1026, 0], ["Eu", "8b", 0.1953, 0.3958, 0.0334], ["Si", "4a", 0, 0.3076, 0.5777], ["O", "4a", 0, 0.2922, 0.2807], ["O", "4a", 0, 0.4445, 0.671], ["O", "8b", 0.1424, 0.2459, 0.711], ["O", "8b", 0.1592, 0.012, 0.2699]], "relaxed_in": "r²SCAN", "starting_structure": "a guess, made by putting other elements into another crystal's structure, and relaxing or resizing it with learned potentials"}, "ground_state": {"method": "r²SCAN", "program": "dft", "energy_above_hull_meV_per_atom": 0, "magnetic_order": "ferromagnetic", "kind_of_order_is_decided_in_this_method": false}, "notes_on_the_results": {"notes": ["The plasma frequency is 0.40 eV along c, 0.31 along a and 0.14 along b, with a root mean square of 0.30.", "The resistivity times λ is 85.8 × 10⁻¹⁶ Ω m² along c, 108 along a and 375 along b, with a harmonic mean of 127.", "The mean plasma frequency is 0.30 eV for the majority spin and 0.00 eV for the minority spin, which add in squares. In these sums the two spins have 1.25 and 0.00 states per eV and atom. With one relaxation time, the current's spin polarisation is 100%, in favour of the majority spin.", "A plasma frequency under 0.2 eV may be mostly the k-mesh's noise.", "The remaining notes are on the crystal's structure and ground state.", "Its Eu has a moment of about 6 μB, which marks it as trivalent, or nearly so. The real trivalent ion has no moment in its ground state, since its orbital moment, which is left out here, cancels its spin. r²SCAN also puts its one empty majority-spin 4f level at or just above the Fermi level, which closes any real gap or makes it far too narrow.", "The magnetic order is undecided, since the lowest states are too close to rank with confidence.", "r²SCAN puts europium's filled 4f states too high, which often closes a gap, and then makes its magnetic order unreliable. In that functional the crystal's electrons nearly fill whole bands, so the real one may well be a semiconductor."]}, "run_times": {"this_property": ["r²SCAN single point with band energies, 10 runs (20 atoms, 336 k-points, spin-polarised): from 74 s (bands at 54 k-points) to 5.0 min (bands at 320 k-points) on 16 vCPUs, summing to 26 min.", "BoltzTraP2, band interpolation and Boltzmann transport, 4 runs (20 atoms, 10 bands): from 3 s (336 irreducible k-points) to 8 s (869 irreducible k-points) on 4 vCPUs (AMD EPYC), summing to 19 s.", "Together these used 6.9 vCPU-hours."]}}